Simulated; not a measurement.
{"formula": "CuFe2S3", "space_group": "Pnma", "property": "the elastic constants, and the bulk, shear and Young's moduli", "method": {"name": "small strains, starting from the crystal as relaxed in OFR2", "program": "VASP 6.6.1", "run_in": "OFR2", "as_run": ["VASP strained the relaxed crystal, in OFR2."], "in_general": "The cell is strained slightly along each independent direction, its atoms are relaxed, and the elastic constants are read from the stresses, in the ground state's own method and magnetic order. The moduli are Hill's means for a dense polycrystal at 0 K. They say how a perfect crystal gives at first, and nothing of when it yields or breaks. Our DFT code, VASP or ABINIT gives the forces and stresses, and our own scripts fit the constants to them. Outside our DFT code they also relax the atoms, and they correct VASP's stress for its cutoff."}, "notes": ["VASP strained the relaxed crystal, in OFR2."], "structure": {"cell": {"a": 6.182, "b": 10.845, "c": 6.294}, "sites": [["Cu", "4c", 0.1148, 0.25, 0.0768], ["Fe", "8d", 0.1274, 0.0856, 0.5812], ["S", "4c", 0.2506, 0.25, 0.4096], ["S", "8d", 0.2372, 0.5842, 0.4068]], "relaxed_in": "OFR2", "starting_structure": "a measured one from the Crystallography Open Database"}, "values": {"bulk_modulus_in_GPa": null, "shear_modulus_in_GPa": null, "Young's_modulus_in_GPa": null}, "notes_on_the_results": {"notes": ["Stiffness: no result. A strained cell's calculation didn't finish."]}, "run_times": {"this_calculation": ["The learned potential PET-OMat, finite-difference Hessian to precondition DFT's relaxation (24 atoms): 12 s on 4 vCPUs (AMD EPYC).", "VASP, OFR2 relaxation in a fixed cell for the elastic constants, unfinished (24 atoms, 540 k-points, spin-polarised): 5.0 h on 32 vCPUs (AMD EPYC).", "Together these used 160 vCPU-hours."]}}